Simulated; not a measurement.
{"property": "adsorption energy", "adsorbate": "InMe3", "adsorbate_name": "trimethylindium", "adsorbate_formula": "C3H9In", "surface": "bare Rh(111)", "series": ["Adsorption of the compounds MMe3 on bare Rh(111), changing the central atom M", "Adsorption of InMe3 on the close-packed faces of bare metals, changing the metal"], "definition": "The energy of the slab with one adsorbate, less those of the relaxed clean slab and the free adsorbate, so that a negative one means binding. It has no zero-point, thermal or spin–orbit term.", "method": "Plane-wave PAW DFT, with a dipole correction and Gaussian smearing of 0.2 eV, extrapolated to none. r²SCAN+rVV10 relaxed the slabs at a cutoff of 570 eV with a shifted 2×2 mesh, and their energies are single points with a Γ-centred 3×3 mesh. rev-vdW-DF2 and vdW-DF2 each relaxed the lowest structure and its references again, with no search of its own (so a looser form may be lower in it) and with the slab scaled to its own lattice, at 510 eV (570 for vdW-DF2). The free adsorbate is in a box, at Γ with 0.01 eV of smearing, relaxed from a conformer that the learned potential OrbMol chose. The DFT code's cutoffs are the middle of a smooth edge, and its single points have its search for lower electronic states. The slab's runs have no spin, though r²SCAN+rVV10 would lower the clean one's free energy at this smearing by 0.10 eV by making it magnetic, which is probably an artefact.", "slab": "The slab was cut from the bulk crystal, with 4 atomic layers. The lowest 2 are held at the bulk's places. Its cell has 64 Rh, and one adsorbate on one side, which is 1.01 per nm².", "search": "The learned potential PET-MAD with D3 and another learned potential proposed poses from 240 starts and 48 further moves. DFT took a few steps in 15 trials, and went on to relax 6. The search was for the whole molecule, and didn't look for its reactions, whose products may lie much lower. Starts were put in contact, so a barrier may lie between the gas and a structure here.", "known_errors": "Against 21 measured energies of atoms, CH₃, CO and NO on late transition metals, most at a higher coverage than ours, r²SCAN+rVV10 failed our check. It missed them by 0.55 eV on average (23% of their mean), always binding too strongly, and changes between like cases by 0.14 eV (38%). The other methods' errors in the energies were 20% in rev-vdW-DF2, 8% in vdW-DF2 and 8% in RPBE. For CO and NO alone r²SCAN+rVV10's error was 51%, and it put CO on another site on 4 of 5 metals where it is measured on top. None of those adsorbates had In. Against the RPA on its own structures, on Cu, Ru, Mo and TiN, r²SCAN+rVV10 bound molecules more strongly by 0.42 eV on average (44%, in 38 cases), and atoms and radicals by 0.45 eV (12%, in 17). rev-vdW-DF2 did so by 21% and 13%. In 70 random cases, two searches that were at least as thorough as this one differed by over 0.05 eV in five (by up to 1.2 eV, or about 50%), and in a sixth only one of them found a minimum with the molecule whole. So a lower structure is missed in a few per cent or more. In 25 cases, 1.3 to 2 times the area moved the energy by 0.02 eV on average (1%), and 0.19 at most. On ten metallic faces two more held layers moved CO's and O's energies by 0.06 eV on average (2%), and by 0.13 at most.", "outcome": "No start stayed whole when DFT relaxed it, even one that began with no bond to the surface, so there is no value for the whole adsorbate. The rest is for the lowest product of those starts or of the same at other sites, which needn't be the lowest that there is.", "energy_of_that_product_eV": {"r²SCAN+rVV10": -3.69, "rev-vdW-DF2": -3.27, "vdW-DF2": -2.43}, "agreement": "The 3 functionals agree on the sign. They span 1.26 eV, or 34% of r²SCAN+rVV10's value.", "in_r²SCAN+rVV10": {"geometry": {"about": "A bond here is a distance within 0.4 Å of the sum of two covalent radii, or 0.3 Å with H.", "binding": "It is split into CH3In (bonded to the surface's Rh) and 2 × CH3 (bonded to the surface's Rh). Within the adsorbate 2 In–C bonds opened.", "bonds_to_the_surface": {"adsorbate In (which had bonds to 3 C) to surface Rh": {"ang": [2.64, 2.66, 2.69], "bond_index_ICOBI": [0.47, 0.45, 0.43]}, "adsorbate C (which had bonds to 3 H and 1 In) to surface Rh": {"ang": [2.23, 2.23, 2.25, 2.26, 2.27, 2.27], "bond_index_ICOBI": [0.3, 0.3, 0.28, 0.28, 0.27, 0.27]}}, "height_of_its_lowest_C_over_the_outermost_Rh_ang": 1.65, "its_most_changed_bonds_free_and_adsorbed_ang": {"C–H": [[1.089, 1.116], [1.089, 1.114], [1.091, 1.116], [1.092, 1.116]], "In–C": [[2.169, 2.151]]}, "largest_move_in_the_slab_but_for_H_ang": {"Rh": 0.05}, "shortest_distance_to_its_periodic_images_ang": 5.39}, "rVV10's_term_within_the_whole_eV": -0.73, "bader_charges_e": {"net_on_the_adsorbate's_atoms": 0.03, "at_its_closest_bonds_before_and_after": {"adsorbate In (which had bonds to 3 C)": [1.23, 0.84], "adsorbate C (which had bonds to 3 H and 1 In)": [-0.38, -0.36], "surface Rh": [-0.06, -0.2]}}, "dipole_of_the_free_adsorbate_debye": 0.01, "work_function_clean_and_covered_eV": [5.23, 4.16], "d_band_centre_of_the_clean_site_from_the_fermi_level_eV": {"Rh": -1.91}, "other_relaxed_structures": [{"binding": "It is split into CH3In (bonded to the surface's Rh) and 2 × CH3 (bonded to the surface's Rh). Within the adsorbate 2 In–C bonds opened.", "energy_from_the_same_zero_eV": -3.57}], "structure": {"about": "In Å, from the slab's nearest atom, with z along the outward normal.", "cell_ang": [[10.714, 0.0, 0.0], [-5.357, 9.279, 0.0], [0.0, 0.0, 27.0]], "adsorbate": ["In 5.40 1.61 2.12", "C 1.31 -0.78 1.62", "H 0.41 -0.28 2.05", "H 2.19 -0.27 2.07", "H 1.30 -1.82 2.03", "C 5.36 1.57 4.27", "H 4.37 1.85 4.61", "H 6.09 2.28 4.65", "H 5.60 0.57 4.61", "C 5.37 -3.11 1.62", "H 6.27 -2.60 2.04", "H 4.48 -2.60 2.07", "H 5.37 -4.15 2.04"], "nearest_atoms_of_the_slab": ["Rh 0.00 0.00 0.00", "Rh 5.38 -4.67 -0.01", "Rh 1.36 -2.35 -0.01", "Rh 6.73 -2.32 -0.01", "Rh 4.05 -2.34 -0.01", "Rh 2.70 0.00 0.01", "Rh 6.76 2.32 -0.03", "Rh 4.00 2.33 -0.03", "Rh 5.38 -0.01 -0.03", "Rh -1.34 -2.35 -0.05", "Rh 8.09 -4.66 -0.05", "Rh 2.67 -4.67 -0.05", "Rh 1.36 2.34 -0.05", "Rh 5.38 4.63 -0.03", "Rh -2.65 -0.01 -0.03", "Rh 4.04 -6.97 -0.05"]}}, "as_the_other_functionals_relaxed_it": {"rev-vdW-DF2": {"lattice_longer_by_percent": 0.6, "bond_from_its_In_to_Rh_ang": 2.66}, "vdW-DF2": {"lattice_longer_by_percent": 4.3, "bond_from_its_In_to_Rh_ang": 2.76}}, "orbital_levels_from_the_vacuum_eV": {"about": "An empty level within 1.2 eV of the vacuum is left out.", "r²SCAN+rVV10": {"free_adsorbate": {"highest_filled": -6.04, "lowest_empty": -1.29}}}, "runs_below": "They are those on the slab with its adsorbate, and any that ran out of memory. The references' had like inputs, and are left out with their warnings. The first steps were stopped after six on purpose, which the DFT code can call a failure.", "run_times": ["relaxations with a learned potential, and not DFT (77 atoms): 19 s on one shared H100.", "search for poses with the learned potential PET-MAD-S 1.6.0 and D3 (77 atoms): 1,282 s on 16 vCPUs (Intel Xeon).", "r²SCAN+rVV10 first steps from several poses in the DFT code, 5 runs (77 atoms): 398 to 1,710 s each on 8 vCPUs (AMD EPYC, Intel Xeon).", "r²SCAN+rVV10 relaxation, 6 runs (77 atoms): 203 to 2,025 s each on 8 vCPUs (AMD EPYC, Intel Xeon).", "r²SCAN+rVV10 single point, 2 runs (77 atoms): 326 to 1,032 s each on 8 vCPUs (AMD EPYC, Intel Xeon).", "rev-vdW-DF2 relaxation (77 atoms): 306 s on 8 vCPUs (AMD EPYC).", "rev-vdW-DF2 single point (77 atoms): 212 s on 8 vCPUs (Intel Xeon).", "vdW-DF2 relaxation (77 atoms): 628 s on 8 vCPUs (AMD EPYC).", "vdW-DF2 single point (77 atoms): 140 s on 8 vCPUs (AMD EPYC)."]}